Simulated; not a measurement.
{"formula": "Ni3ZnC", "space_group": "Pm-3m", "property": "phonon spectrum", "method": {"name": "harmonic phonons by finite displacements in r²SCAN", "program": "Our DFT code for the forces and phonopy 4.13 for the interpolation, with our own scripts for the force constants and sums", "known_error": "In our tests of r²SCAN, 11 of 136 crystals with a measured structure had an imaginary mode, and in 7 crystals whose lowest mode was at 20i to 73i cm⁻¹, VASP's lay within 9 cm⁻¹ of it."}, "notes": ["The force constants are from frozen waves at 5 distinct wavevectors, on a superlattice that is at least 10 Å across.", "The electrons are smeared by 0.15 eV, which weakens any anomaly that comes from the Fermi surface.", "The zone's boundary is listed only where a wave doubles the cell.", "In a metal an imaginary mode can depend on the functional: in our test on a compound without moments, one of about 70i cm⁻¹ in r²SCAN was a real 75 in PBEsol.", "The k-points can move a metal's low modes far: in our tests a denser mesh raised one by half in one metal, and made a large imaginary one real in another.", "The dispersion's lines are in the reciprocal axes of the conventional cell, and run from Γ up to the wave that doubles the primitive cell. A point with * is interpolated, which is least sure for the lowest branches, and can make a real mode imaginary.", "A negative frequency is an imaginary one."], "caution": "Some of these results are doubtful; see the notes after them.", "structure": {"cell": {"a": 3.732}, "sites": [["Ni", "3c", 0, 0.5, 0.5], ["Zn", "1a", 0, 0, 0], ["C", "1b", 0.5, 0.5, 0.5]], "relaxed_in": "r²SCAN", "starting_structure": "a calculated one from the Materials Project"}, "values": {"has_imaginary_modes": true, "most_imaginary_frequency_cm-1": -47, "most_imaginary_at": "X", "highest_frequency_cm-1": 736, "optical_frequencies_at_gamma_cm-1": [150, 150, 150, 154, 154, 154, 178, 178, 178, 600, 600, 600], "frequencies_at_zone_boundary_cm-1": {"X": [-47, -47, 41, 109, 109, 112, 148, 148, 151, 175, 175, 300, 597, 597, 715], "M": [12, 12, 65, 73, 82, 82, 144, 158, 158, 170, 252, 350, 592, 728, 728], "R": [31, 31, 31, 102, 102, 102, 180, 180, 180, 256, 256, 394, 736, 736, 736]}, "dispersion_cm-1": {"(ζ, 0, 0)": {"ζ = 0": [0, 0, 0, 150, 150, 150, 154, 154, 154, 178, 178, 178, 600, 600, 600], "ζ = 1/8*": [22, 22, 62, 143, 146, 146, 152, 152, 162, 176, 176, 192, 600, 600, 617], "ζ = 1/4*": [30, 30, 91, 113, 126, 126, 153, 153, 161, 174, 174, 245, 600, 600, 659], "ζ = 3/8*": [-27, -27, 70, 106, 111, 111, 151, 151, 154, 175, 175, 286, 598, 598, 699], "ζ = 1/2": [-47, -47, 41, 109, 109, 112, 148, 148, 151, 175, 175, 300, 597, 597, 715]}, "(ζ, ζ, 0)": {"ζ = 0": [0, 0, 0, 150, 150, 150, 154, 154, 154, 178, 178, 178, 600, 600, 600], "ζ = 1/8*": [30, 48, 74, 137, 138, 141, 153, 159, 163, 174, 188, 199, 601, 617, 619], "ζ = 1/4*": [43, 63, 68, 101, 104, 121, 150, 151, 163, 169, 225, 273, 600, 661, 665], "ζ = 3/8*": [32, 45, 55, 71, 80, 103, 146, 154, 160, 170, 246, 330, 595, 708, 710], "ζ = 1/2": [12, 12, 65, 73, 82, 82, 144, 158, 158, 170, 252, 350, 592, 728, 728]}, "(ζ, ζ, ζ)": {"ζ = 0": [0, 0, 0, 150, 150, 150, 154, 154, 154, 178, 178, 178, 600, 600, 600], "ζ = 1/8*": [48, 48, 85, 131, 131, 133, 155, 162, 162, 188, 188, 206, 617, 619, 619], "ζ = 1/4": [51, 51, 80, 90, 90, 111, 146, 159, 159, 228, 228, 298, 663, 669, 669], "ζ = 3/8*": [36, 49, 49, 88, 88, 105, 167, 169, 169, 250, 250, 369, 714, 717, 717], "ζ = 1/2": [31, 31, 31, 102, 102, 102, 180, 180, 180, 256, 256, 394, 736, 736, 736]}}, "density_of_states": {"bin_width_cm-1": 40, "percent_of_modes": [6, 13, 17, 16, 12, 5, 4, 2, 2, 1, 0, 0, 0, 0, 1, 7, 4, 6, 3], "percent_imaginary": 2.5}, "mean_frequency_cm-1": null, "zero_point_energy_meV_per_atom": null, "vibrational_entropy_J_per_K_mol_atoms": null, "isochoric_heat_capacity_J_per_K_mol_atoms": null}, "ground_state": {"method": "r²SCAN", "program": "our DFT code", "energy_above_hull_meV_per_atom": 108, "magnetic_order": "none"}, "notes_on_the_results": {"notes": ["The imaginary modes weren't calculated again with more k-points, although too few can make one where the bands are steep.", "There are imaginary modes at 1 of the 5 wavevectors that were calculated. The lowest calculated mode is 47i cm⁻¹ at X. It has 91% of its kinetic energy on Ni, and moves the atoms mostly across the wavevector. Ni moves furthest. So the crystal, as calculated, would distort at 0 K, unless zero-point motion prevents it. Heat can make such a structure stable, which harmonic phonons can't show.", "The sums over the modes don't count as values, since they need every mode to be real. With every imaginary mode, which is 2.5% of all, taken as a real one of the same size, the sums over the zone give a mean frequency of 242 cm⁻¹, a zero-point energy of 45.0 meV per atom, and at 298 K an entropy of 33.6 and a heat capacity of 21.3 J/(K·mol of atoms). The lowest gap in the spectrum runs from 394 to 592 cm⁻¹."]}, "run_times": {"this_property": ["Our DFT code, r²SCAN single point (5 atoms, 2,000 k-points): 8 s on 4 vCPUs (AMD EPYC).", "Our DFT code, r²SCAN single point, 11 runs: from 18 s (5 atoms, 2,000 k-points) to 73 s (20 atoms, 500 k-points) on 16 vCPUs (AMD EPYC), summing to 7.1 min.", "phonopy, phonon spectrum and thermal properties from given force constants (5 atoms): 1 s on 4 vCPUs (Intel Xeon).", "phonopy, phonon density of states from given force constants (5 atoms): 2 s on 4 vCPUs (Intel Xeon).", "phonopy, phonon dispersion from given force constants (5 atoms): 1 s on 4 vCPUs (Intel Xeon).", "Together these used 1.9 vCPU-hours."]}}